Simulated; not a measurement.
{"formula": "RbTmS2", "space_group": "R-3m", "property": "Seebeck coefficient against doping and temperature", "of": {"carriers": "holes"}, "method": {"name": "Boltzmann equation at a constant relaxation time, on HSE06's bands without spin–orbit coupling, as our own script fitted them to its levels and r²SCAN's", "program": "Our DFT code and BoltzTraP2 26.3.1", "known_error": "In our only tests with gaps over 1 eV in r²SCAN, on three oxides and TiCoSb, whose gaps reach 2.2 eV, it fell short of all 14 measured coefficients, typically by a third. Those tests were with spin–orbit coupling."}, "notes": ["BoltzTraP2 interpolated the bands from 285 k-points that symmetry leaves distinct, and misses further points near the edges by about 1 meV.", "Each mass is that of one parabolic band with as many holes and the same conductivity or Seebeck coefficient.", "While one sign of carrier conducts, the coefficient depends on how the relaxation time changes with energy, and not on its length. The second set of values has scattering in proportion to the density of states, which in doped crystals missed measurements by more, nearly always falling short, and sometimes had the wrong sign.", "The highest power factor is sought among the dopings of 10¹⁷ to 10²¹ per cm³ that give the coefficient the carriers' own sign, and leave the Fermi level within 0.5 eV of the gap.", "Doping only moves the Fermi level in the static crystal's bands, which is crude at 10²¹ per cm³. Phonon drag and polarons are left out, and whether the crystal can be so doped or so heated isn't calculated.", "The remaining notes are on the crystal's structure and ground state.", "Tm is calculated as trivalent, with its 4f electrons held in the core, so their moment and levels are left out. Its PAW file is pslibrary's, regenerated with an added f projector that was set by agreement with VASP.", "Tm's empty 4f level may really lie below the conduction band, and narrow the gap.", "The gap in r²SCAN+rVV10 is usually too narrow, unless a real 4f level lies inside it."], "caution": "Some of these results are doubtful; see the notes after them.", "values": {"net_doping_per_cm3": [1e+18, 1e+19, 1e+20, 1e+21], "seebeck_coefficient_microvolt_per_K": {"300 K": [564, 367, 182, 41], "600 K": [652, 454, 259, 91], "900 K": [708, 510, 314, 141]}, "seebeck_coefficient_with_scattering_by_density_of_states_microvolt_per_K": {"300 K": [501, 305, 130, 22], "600 K": [598, 400, 209, 41], "900 K": [648, 450, 255, 73]}, "seebeck_coefficient_by_axis_microvolt_per_K": {"a": {"300 K": [566, 369, 184, 40], "600 K": [653, 455, 260, 86], "900 K": [705, 507, 311, 135]}, "c": {"300 K": [524, 326, 135, 66], "600 K": [630, 433, 246, 204], "900 K": [759, 562, 373, 239]}}, "conductivity_over_relaxation_time_1e18_per_ohm_m_s": {"300 K": [0.035, 0.35, 3.4, 27], "600 K": [0.031, 0.31, 3.0, 24], "900 K": [0.026, 0.26, 2.5, 21]}, "conductivity_over_relaxation_time_by_axis_1e18_per_ohm_m_s": {"a": {"300 K": [0.05, 0.5, 4.9, 39], "600 K": [0.044, 0.44, 4.3, 34], "900 K": [0.037, 0.37, 3.6, 30]}, "c": {"300 K": [0.0064, 0.063, 0.54, 1.5], "600 K": [0.004, 0.04, 0.36, 2.7], "900 K": [0.0037, 0.037, 0.36, 3.7]}}, "fermi_level_below_the_valence_band_top_eV": {"300 K": [-0.1, -0.04, 0.03, 0.19], "600 K": [-0.27, -0.15, -0.02, 0.17], "900 K": [-0.46, -0.28, -0.09, 0.14]}, "conductivity_mass_in_electron_masses": {"300 K": [0.8, 0.8, 0.83, 1.1], "600 K": [0.92, 0.92, 0.94, 1.2], "900 K": [1.1, 1.1, 1.1, 1.3]}, "seebeck_mass_in_electron_masses": {"300 K": [1.7, 1.7, 1.8, 1.4], "600 K": [1.7, 1.7, 1.7, 1.6], "900 K": [1.8, 1.8, 1.8, 1.9]}, "highest_power_factor_over_relaxation_time_1e10_W_per_m_K2_s": {"300 K": 12, "600 K": 25, "900 K": 42}, "doping_at_that_power_factor_per_cm3": {"300 K": 2e+20, "600 K": 3e+20, "900 K": 9e+20}, "seebeck_coefficient_at_that_power_factor_microvolt_per_K": {"300 K": 139, "600 K": 165, "900 K": 145}, "gap_of_these_bands_eV": 3.24}, "structure": {"cell": {"a": 3.978, "c": 22.794}, "sites": [["Rb", "3a", 0, 0, 0], ["Tm", "3b", 0, 0, 0.5], ["S", "6c", 0, 0, 0.2304]], "relaxed_in": "r²SCAN+rVV10", "starting_structure": "a measured one from the Crystallography Open Database"}, "ground_state": {"method": "r²SCAN+rVV10", "program": "our DFT code", "energy_above_hull_meV_per_atom": 0, "magnetic_order_without_4f_moments": "none"}, "notes_on_the_results": {"notes": ["The bands are r²SCAN's, corrected by a fit to HSE06's own levels at 58 k-points. Near the edges the fit misses a point that is left out of it by about 1 meV, on average.", "The bands have a gap of 3.24 eV, against a gap of 2.69 eV in r²SCAN. The 4f electrons of Tm are held in the core. That leaves out their moments, which would scatter the carriers, and their levels, which may lie in the gap and trap them.", "Within 0.3 eV of their top, the valence bands have maxima at Γ (one valley, shared by 2 bands).", "These bands leave out spin–orbit coupling, which our DFT code can't give with the PAW files that we made to hold 4f in the core. It would change the coefficient wherever it splits or moves a band's edge, and may well split the holes', which several bands share. In VASP's r²SCAN, the bands have a gap of 2.64 eV with it, and a gap of 2.70 eV without.", "The values without an axis are for grains of all orientations side by side. It can conduct under 5% as well along c as it does at best, so the coefficient there is of little use."]}, "run_times": {"this_property": ["Our DFT code, r²SCAN single point, 2 runs (4 atoms): 7 s (100 k-points) and 9 s (400 k-points) on 4 vCPUs (AMD EPYC).", "Our DFT code, r²SCAN single point with band energies, 7 runs (4 atoms, 100 k-points): from 5 s (bands at 6 k-points) to 11 s (bands at 136 k-points) on 4 vCPUs (AMD EPYC), summing to 56 s.", "Gaussian-process model of a hybrid's correction to the bands, 3 runs: 1 s each on 4 vCPUs (AMD EPYC), summing to 3 s.", "Our DFT code, HSE06 single point with band energies, 2 runs (4 atoms, 50 k-points, light settings): 60 s (bands at 20 k-points) and 71 s (bands at 28 k-points) on 16 vCPUs (AMD EPYC).", "BoltzTraP2, band interpolation and Boltzmann transport (4 atoms, 4 bands, 285 irreducible k-points): 5 s on 4 vCPUs (AMD EPYC).", "BoltzTraP2, band interpolation and search for valleys (4 atoms, 4 bands, 285 irreducible k-points): 4 s on 4 vCPUs (AMD EPYC).", "Together these used 41 vCPU-minutes."]}}